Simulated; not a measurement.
{"step": "O–H → H on another O, sought towards the channel's middle, in a cell of charge +1", "site": "one of the stack's own O atoms", "place": "1.8 Å into the amorphous InGaZn₄O₇ from interface 1, amorphous InGaZn₄O₇ under amorphous HfO₂", "stack": "amorphous HfO₂ on amorphous InGaZn₄O₇", "series": ["a proton's hop in amorphous InGaZn₄O₇, towards the channel's middle, in a stack of amorphous HfO₂ on amorphous InGaZn₄O₇, by its depth at interface 1, amorphous InGaZn₄O₇ under amorphous HfO₂"], "model": "The clean cell has 263 atoms and is 11.0 × 11.0 Å in the plane. It repeats 14 Å of amorphous InGaZn₄O₇ and 12 Å of amorphous HfO₂, with no vacuum. The periodic stack has 14 Å of amorphous InGaZn₄O₇ and 12 Å of amorphous HfO₂, with two abrupt interfaces and no hydrogen. Both glasses were melted and quenched together, with walls to keep their cations from mixing, on the learned potential NEP89, and then annealed on the learned potential PET-MAD, while a restraint kept the layers from polarising along the normal. This one was chosen from 10 that r²SCAN relaxed, by their energies, gaps, built-in fields and odd coordinations. r²SCAN aged it by keeping whichever of 560 local disturbances lowered it, and relaxed its atoms and its period at a fixed area. It is one model of many possible local structures.", "method": "Plane-wave PAW DFT in our DFT code, with waves that fade out about a cutoff of 510 eV and end at 561, the one k-point (¼, ¼, ¼) and 0.01 eV of Gaussian smearing. A model of springs sketched routes for this step, with its possible partners and the sides from which they meet. A learned potential followed those, and proposed 3 routes. The meta-GGA r²SCAN took a single point at each one's top, and relaxed the ends of the lowest 2, with all atoms free in a fixed lattice. It ran a climbing-image nudged elastic band of five inner images on 2 of them, and the one with about the lowest top is given, with a preference for the named bonds and for low ends. The screened hybrid HSE06 then relaxed that route's ends and band again. The values in the double range-separated hybrid HISS are single points on HSE06's structures. A charge's periodic images are removed by this study's own solution of Komsa and Pasquarello's model for layered dielectrics. A band edge is the bulk's in the same functional, lined up by the potential in its layer. Every functional's start, top and end were solved with a search for lower electronic states. This is one step at one site of one model, and another mechanism can be lower. The energies have no vibrations, tunnelling or temperature.", "known_errors": "Against 10 measured activation energies of H₂'s reaction with dangling bonds and of the H's loss, with zero-point terms, HSE06 was 0.35 eV off on average (16% of their size). That missed our marks, but beat predicting no change between like cases. The others' mean misses were: HISS 0.36 eV (17%), r²SCAN 0.39 eV (18%). At the Si and Ge of a channel, its barriers counted from H₂ in the gas were on average 0.33 eV too low (21%), and its energies to free an H atom 0.48 eV too high (18%). Some of the measured barriers count from H₂ dissolved in the oxide, which could move that first error by 0.1 eV (6%) either way. Those are all in Si, SiGe, SiC or SiO₂, and no other material's, passivant's or step's energy was checked. In 162 cases drawn at random, a wider search from another seed found a top over 0.1 eV lower in r²SCAN for 11, by up to 1.05 eV (65% of its barrier). In 124 cases, VASP's r²SCAN barrier on the same structures differed by 0.01 eV on average (0.9%).", "conventions": "The reaction energy is the end's less the start's. Each is this route's own local minimum, with the reactants or the products side by side, and their lowest form can lie well under it. Atoms keep their numbers in the clean stack, but for added ones and the site's own H, which follow those, and z runs across the layers. Each near atom is given in one periodic image, so a bond may cross the cell's edge. An IAO charge is an atom's charge in our DFT code's intrinsic atomic orbitals. This thin cell's gap is wider than the bulk's, so it can hold a carrier on atoms that it would leave in a thick layer.", "bonds_in_HSE06": {"broken": ["Zn62–O111", "O92–H264"], "formed": ["Zn62–O76", "O111–H264"]}, "barrier_eV": {"HSE06": 0.32, "HISS": 0.4, "r²SCAN": 0.31}, "reverse_barrier_eV": {"HSE06": 0.1, "HISS": 0.14, "r²SCAN": 0.09}, "reaction_energy_eV": {"HSE06": 0.22, "HISS": 0.26, "r²SCAN": 0.23}, "agreement_of_the_functionals": {"spread_of_the_barrier": "0.09 eV, or 28% of HSE06's barrier", "all_give_the_reaction_energy_one_sign": true}, "paths": {"HSE06": {"distance_along_it_angstrom": [0.0, 0.27, 0.53, 0.77, 1.05, 1.36, 1.64], "uncorrected_energy_eV": [0.0, 0.02, 0.1, 0.2, 0.32, 0.23, 0.21], "lengths_angstrom": {"Zn62–O76": [2.88, 2.71, 2.48, 2.32, 2.25, 2.19, 2.18], "Zn62–O111": [2.04, 2.11, 2.32, 2.54, 2.72, 2.78, 2.78], "O92–H264": [0.97, 0.97, 0.98, 1.02, 1.19, 1.5, 1.57], "O111–H264": [1.96, 1.87, 1.72, 1.52, 1.21, 1.02, 1.0]}}, "r²SCAN": {"distance_along_it_angstrom": [0.0, 0.27, 0.52, 0.76, 1.04, 1.33, 1.64], "uncorrected_energy_eV": [0.0, 0.02, 0.1, 0.2, 0.31, 0.23, 0.22], "lengths_angstrom": {"Zn62–O76": [2.85, 2.69, 2.48, 2.33, 2.27, 2.2, 2.18], "Zn62–O111": [2.06, 2.12, 2.31, 2.54, 2.7, 2.77, 2.78], "O92–H264": [0.97, 0.98, 0.99, 1.02, 1.2, 1.49, 1.59], "O111–H264": [2.0, 1.89, 1.74, 1.52, 1.21, 1.03, 1.01]}}}, "hydrogen's_vibrations_in_r²SCAN": {"moving_atoms_with_all_others_held": ["H264"], "harmonic_modes_per_cm": {"start": [730, 1017, 3489], "top": ["646i", 1371, 1537], "end": [985, 1215, 2796]}, "zero_point_energy_to_add_eV": {"barrier": {"H": -0.144, "D": -0.102}, "reverse_barrier": {"H": -0.129, "D": -0.092}, "reaction_energy": {"H": -0.015, "D": -0.011}}}, "rates": {"about": "Estimates as (kT/h) exp(−barrier/kT), with any zero-point term above, and with no entropy or tunnelling. They are for atoms that already lie as at that end, so the supply of a reactant isn't in them. A barrier under 0.15 eV has none, nor has a path with no top between its ends, or an end that is held or that lies over a dip. The isotope ratio is from the harmonic partition functions of the modes above. An error of 0.1 eV is a factor of 18 at 125 °C, and of 6 at 400 °C.", "forward at 125 °C": {"log10_per_second": {"HSE06": 10.7, "HISS": 9.7, "r²SCAN": 10.8}, "spread_in_decades": 1.1, "rate_over_that_with_D_for_every_moving_H": 3.8}, "forward at 400 °C": {"log10_per_second": {"HSE06": 11.8, "HISS": 11.2, "r²SCAN": 11.9}, "spread_in_decades": 0.7, "rate_over_that_with_D_for_every_moving_H": 2.4}}, "electrons_in_HSE06": {"gap of amorphous InGaZn₄O₇, eV": 2.47, "start": {"iao_charges": {"H264": 0.37, "O92": -0.81, "O111": -1.27}}, "top": {"iao_charges": {"H264": 0.34, "O92": -0.88, "O111": -1.1}}, "end": {"iao_charges": {"H264": 0.35, "O92": -0.95, "O111": -1.02}}}, "ends_in_HSE06": {"start": [{"atom": "H264", "bonds_angstrom": {"O92": 0.969}}, {"atom": "O92", "bonds_angstrom": {"H264": 0.969, "Ga9": 1.883, "Zn53": 2.163, "In14": 2.197}, "bond_angles_degrees": [84.5, 97.5, 99.5, 100.5, 111.7, 145.2]}, {"atom": "O111", "bonds_angstrom": {"Zn64": 1.984, "Zn53": 2.013, "Zn62": 2.044, "In15": 2.319}, "bond_angles_degrees": [86.0, 86.3, 91.8, 120.1, 126.9, 132.3]}], "end": [{"atom": "H264", "bonds_angstrom": {"O111": 1.003}}, {"atom": "O92", "bonds_angstrom": {"Ga9": 1.82, "Zn53": 2.019, "In14": 2.105}, "bond_angles_degrees": [103.0, 113.6, 142.3]}, {"atom": "O111", "bonds_angstrom": {"H264": 1.003, "Zn64": 1.966, "In15": 2.261}, "bond_angles_degrees": [90.6, 96.2, 99.2]}]}, "near_atoms_in_HSE06_angstrom": {"start": {"H264": [-0.37, -0.4, -0.09], "O92": [-0.96, -0.44, 0.68], "O111": [1.05, 0.93, -0.34], "Zn53": [0.46, 0.92, 1.58], "O83": [0.27, -2.14, -0.62], "Zn64": [-0.03, 1.47, -1.92], "Ga9": [-0.62, -2.22, 1.16], "O132": [-1.58, 0.2, -1.89], "In14": [-2.5, 1.01, 0.06], "In15": [1.94, -0.72, -1.71], "Zn59": [-1.15, -1.71, -2.05], "O190": [-1.62, 1.64, 1.98], "O217": [1.35, -0.36, 2.79], "O240": [3.13, -1.19, -0.02], "O109": [1.91, 1.22, -2.7], "Zn50": [3.6, 0.55, 0.75], "O241": [-1.26, -1.74, 3.09], "O122": [-2.08, -3.2, 0.63], "Zn32": [-1.69, 0.27, 3.43], "Zn62": [2.42, 2.3, -0.99], "O104": [3.31, 2.55, 0.83], "O76": [4.93, 3.53, -1.68]}, "top, those over 0.1 Å from the start": {"H264": [0.0, 0.0, 0.0], "O111": [0.91, 0.72, -0.36], "Zn53": [0.39, 0.92, 1.73], "Zn62": [2.78, 2.48, -1.25], "O76": [4.76, 3.44, -1.69]}, "end, those over 0.1 Å from the start": {"H264": [0.23, 0.06, -0.12], "O92": [-0.96, -0.38, 0.8], "O111": [0.94, 0.7, -0.41], "Zn53": [0.3, 0.86, 1.78], "Ga9": [-0.6, -2.14, 1.08], "In14": [-2.43, 0.93, 0.06], "In15": [2.03, -0.73, -1.79], "O190": [-1.75, 1.71, 2.03], "O109": [2.0, 1.29, -2.67], "O241": [-1.29, -1.73, 3.2], "Zn62": [2.84, 2.53, -1.3], "O76": [4.78, 3.44, -1.69]}}, "other_routes_in_r²SCAN": ["Its top lies 0.17 eV over the given one's."], "run_times": ["r²SCAN relaxation in our DFT code (263 atoms): 108 s on 16 vCPUs (AMD EPYC).", "r²SCAN single point with a search for lower states in our DFT code, 4 runs (263 to 264 atoms): 173 to 312 s each on 32 vCPUs (AMD EPYC, Intel Xeon).", "sketches of the reaction's routes from a model of springs: 5 s on 2 vCPUs (AMD EPYC).", "searches for saddles and their ends with a learned potential, and not DFT (264 atoms): 15 s on one shared H100.", "r²SCAN single point in our DFT code, 3 runs (264 atoms): 85 to 118 s each on 16 vCPUs (AMD EPYC).", "r²SCAN relaxation of a reaction's end in our DFT code, 4 runs (264 atoms): 259 to 295 s each on 16 vCPUs (AMD EPYC).", "r²SCAN elastic band in our DFT code, 2 runs (264 atoms): 821 to 867 s each on 32 vCPUs (AMD EPYC).", "HSE06 relaxation in our DFT code (263 atoms): 42 s on one H200.", "HSE06 single point with a search for lower states in our DFT code (263 atoms): 1,211 s on 32 vCPUs (AMD EPYC).", "HSE06 relaxation of a reaction's end in our DFT code (264 atoms): 20 s on one H100.", "HSE06 relaxation of a reaction's end in our DFT code (264 atoms): 20 s on one H200.", "HSE06 elastic band in our DFT code (264 atoms): 159 s on one H200.", "HSE06 single point with a search for lower states in our DFT code, 2 runs (264 atoms): 60 to 61 s each on one H200.", "HSE06 single point with a search for lower states in our DFT code (264 atoms): 67 s on one H100.", "HISS single point with a search for lower states in our DFT code (264 atoms): 82 s on one H200.", "HISS single point with a search for lower states in our DFT code (263 atoms): 1,617 s on 32 vCPUs (AMD EPYC).", "HISS single point with a search for lower states in our DFT code, 2 runs (264 atoms): 84 to 90 s each on one H100.", "r²SCAN displacements of hydrogen in our DFT code, 3 runs (264 atoms): 347 to 355 s each on 16 vCPUs (AMD EPYC)."]}